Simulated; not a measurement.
{"material": "amorphous SiO₂/largely crystalline HfO₂ with an oxide layer of W", "family": "dipole layers between amorphous silica and largely crystalline hafnia", "design": {"dopant": "W", "codopant": null, "share": 50}, "added_cations_1e14_per_cm2": {"W": 7.26}, "method": "Learned potentials made this structure. NEP89 quenched the two films, and PET-MAD relaxed them, and then, with every mass set to 25 u, melted the middle of the stack at 5000 K, held it at 3200 K for 4.5 ps, cooled it to 1400 K in 9 ps and then to 100 K, and relaxed it. r²SCAN at 500 eV (PAW, Γ point, dipole correction) then relaxed it for up to 12 steps, towards 0.12 eV/Å. Atoms tagged 0 stayed where the potentials put them, and those tagged 2 moved as one body. The undoped stacks' and crystalline oxides' values were calculated beforehand in the DFT code, with the same PAW files. A threshold shift is the vacuum step of a blank, which is the same stack with a layer of HfO₂, less this stack's.", "check_against_measurements": "This method missed its check: for six elements, differences between mean shifts were 0.32 V off, where 0.25 was allowed and predicting no change gives 0.44. That supports a large change's direction, and not its size. The other quantities are unchecked. No measured shift was compared for W.", "limits": "There is no silicon channel, gate metal or fixed charge, and the layer was put at the interface by hand. The potentials have no explicit long-range electrostatics. PET-MAD's energies favour large dipoles more than r²SCAN's do, so it probably exaggerates differences between layers. The slab's free faces can set its gap. The melt's height is fixed by an assumed volume for each oxide, which the added thickness mostly repeats.", "note": "This is one small glass. Its step scatters from glass to glass by 0.6 to 1.2 V, depending on the layer, so only the mean of many is a prediction. A state's shares are as the DFT code divides it among the atoms, and another division would give other shares.", "zero_of_the_shifts": "The blank only adds HfO₂ to HfO₂, which should shift nothing, yet its vacuum step lies 0.26 ± 0.05 V from that of the stack with no layer, for an unknown cause. So the zero of these shifts is unsure by about that much, and those from the blank were mostly more negative than the measured ones. This layer's mean shift is negative from the blank and positive from the stack with no layer, so the calculation doesn't show which way it moves a threshold.", "threshold_shift_of_all_cells_V": {"mean": -0.239, "standard_error": 0.08, "cells": 127, "mean_from_the_stack_with_no_layer": 0.022}, "r2SCAN": {"vacuum_step_hafnia_less_silica_eV": -0.707, "slab_gap_eV": 2.247, "highest_filled_state_shares": {"Si": 0.0, "O": 0.95, "Hf": 0.05, "W": 0.0}, "lowest_empty_state_shares": {"Si": 0.0, "O": 0.36, "Hf": 0.02, "W": 0.62}, "threshold_shift_V": -1.159, "largest_force_left_eV_per_angstrom": 0.132, "dopants": {"W": {"effective_coordination_number": 4.45, "oxygen_bond_angstrom": 1.832, "share_of_its_oxygens_on_Si": 0.06, "share_of_its_oxygens_on_Hf": 0.65}}, "Si_O_Si_bridges": 45, "oxygens_on_one_Si": 6, "O_O_bonds": 0}, "structure_from_the_learned_potentials": {"cell_angstrom": [10.5, 10.5, 31.0], "elements": "Si O O O O Si O Si O O O O O O O O Si O O O O Si Si O Si Si Si Si O O O O O O O O O Si O O O Si Si O O O Si O Si Si Si Si O O Si O O O O O O O Si Si O O Si Si O Si O O O O O O O Hf O O O O O O Hf Hf Hf Hf Hf Hf Hf O O Hf Hf Hf Hf Hf Hf Hf Hf Hf Hf O O O O O Hf O O O Hf O O Hf O O O O O O O O O O O O O Hf O O Hf O O O O O Hf O O O O O O O O W O O O O O W O O W O O O W O W W O W O W O O O O O O O O", "tags": "00000110011001011111111110001000100000011011111001110100100101001111111022111212111212111222212111111221221221112122111222122212221122221112211211111111111111111111111111111111", "positions_angstrom": [[9.438, 1.567, 7.482], [3.667, 6.087, 7.642], [10.252, 8.343, 5.862], [7.912, 2.169, 7.635], [0.241, 3.894, 8.763], [0.344, 8.127, 11.98], [2.94, 2.842, 12.674], [0.986, 3.529, 7.39], [6.335, 0.138, 7.397], [6.264, 4.846, 11.477], [3.797, 9.063, 12.578], [3.45, 8.221, 9.165], [4.907, 9.695, 5.505], [1.81, 2.368, 10.283], [9.073, 8.654, 8.361], [3.695, 4.45, 19.279], [9.976, 5.508, 12.607], [7.722, 10.472, 10.668], [0.165, 5.048, 11.175], [1.814, 7.489, 11.851], [9.709, 7.109, 12.528], [4.847, 5.315, 10.884], [7.033, 9.05, 11.173], [4.019, 3.87, 10.609], [9.878, 4.815, 9.76], [6.342, 1.71, 7.752], [2.511, 9.424, 8.575], [1.383, 8.343, 6.065], [3.697, 0.931, 11.056], [2.467, 2.821, 7.512], [5.47, 8.047, 7.445], [5.261, 2.635, 6.936], [7.419, 2.482, 11.701], [9.355, 0.16, 6.702], [1.267, 4.969, 6.716], [10.402, 2.577, 6.626], [9.43, 6.233, 9.102], [3.481, 10.419, 5.917], [10.253, 1.352, 8.876], [1.737, 10.297, 9.672], [5.179, 6.23, 9.571], [2.72, 5.62, 6.395], [4.574, 10.17, 11.655], [8.458, 4.114, 10.085], [6.107, 1.741, 9.443], [4.132, 6.336, 11.927], [3.201, 2.522, 11.079], [7.583, 8.795, 6.116], [6.082, 9.27, 6.581], [6.761, 1.268, 10.892], [3.215, 7.469, 12.664], [9.153, 7.732, 9.632], [2.229, 6.995, 5.631], [10.46, 0.918, 11.386], [9.071, 9.065, 6.773], [2.196, 9.582, 5.346], [0.376, 5.362, 13.906], [1.453, 8.596, 7.671], [3.56, 4.339, 5.729], [7.735, 7.81, 10.422], [3.37, 10.364, 7.557], [10.334, 8.432, 10.482], [4.518, 7.212, 8.454], [3.714, 2.834, 6.415], [7.052, 8.913, 12.779], [8.588, 4.677, 12.672], [10.372, 0.416, 12.915], [7.661, 4.061, 11.498], [5.41, 0.288, 15.222], [0.817, 1.089, 10.043], [5.468, 9.237, 10.643], [3.457, 1.497, 5.486], [0.329, 9.751, 23.627], [3.833, 1.977, 23.835], [0.848, 7.594, 16.127], [1.72, 0.658, 20.78], [0.482, 4.769, 17.157], [7.332, 0.505, 25.216], [9.173, 0.514, 21.43], [7.327, 9.751, 23.629], [7.86, 1.32, 15.825], [7.637, 8.687, 19.841], [2.05, 3.33, 21.955], [5.579, 6.912, 25.647], [7.147, 4.376, 21.488], [3.831, 0.503, 25.214], [0.538, 8.496, 17.837], [7.564, 9.836, 21.548], [7.228, 10.241, 14.272], [2.08, 8.342, 24.112], [9.08, 3.095, 24.131], [9.078, 4.469, 25.601], [2.081, 1.655, 25.651], [9.254, 7.234, 20.296], [5.58, 8.342, 24.111], [0.348, 10.032, 21.562], [2.292, 1.185, 19.002], [1.581, 5.994, 15.333], [5.83, 7.355, 20.324], [3.873, 4.171, 21.477], [7.588, 8.247, 17.55], [7.329, 5.762, 25.226], [3.829, 5.762, 25.225], [9.116, 8.446, 21.996], [9.079, 6.911, 25.647], [5.578, 9.716, 25.578], [9.301, 7.358, 18.272], [2.078, 4.469, 25.6], [5.581, 3.094, 24.132], [6.868, 0.595, 18.179], [6.665, 3.372, 19.694], [4.229, 1.868, 19.769], [0.329, 5.761, 25.224], [5.917, 8.549, 21.909], [3.828, 4.502, 23.646], [0.331, 0.505, 25.215], [6.426, 0.853, 20.808], [8.47, 3.939, 17.071], [2.643, 5.801, 21.313], [0.329, 4.503, 23.645], [5.58, 4.47, 25.6], [7.33, 4.504, 23.645], [3.092, 5.275, 16.622], [0.33, 1.98, 23.836], [9.083, 9.714, 25.579], [2.079, 6.911, 25.645], [3.799, 7.879, 20.187], [3.83, 7.225, 23.83], [0.329, 7.225, 23.828], [9.08, 8.341, 24.112], [7.626, 6.181, 20.777], [9.025, 3.563, 21.941], [2.082, 3.094, 24.131], [9.081, 1.654, 25.653], [7.33, 7.225, 23.829], [7.332, 1.98, 23.837], [9.58, 4.697, 19.553], [5.299, 2.495, 17.392], [0.318, 4.232, 21.364], [5.583, 1.654, 25.654], [2.081, 9.716, 25.58], [1.715, 7.068, 18.773], [10.325, 1.979, 16.949], [3.825, 9.75, 23.627], [5.968, 7.508, 18.333], [9.259, 9.845, 17.561], [0.28, 6.215, 21.148], [2.37, 2.359, 14.353], [7.427, 9.084, 15.765], [5.555, 3.209, 22.058], [2.9, 6.954, 14.163], [7.7, 6.58, 16.252], [2.82, 2.61, 17.471], [6.001, 1.747, 19.333], [5.792, 0.688, 12.209], [5.623, 4.94, 17.341], [3.939, 4.069, 17.588], [2.684, 0.788, 15.428], [0.903, 1.398, 13.729], [1.421, 10.249, 18.049], [8.769, 1.078, 17.317], [4.066, 2.787, 15.167], [4.314, 1.164, 16.285], [2.14, 7.339, 20.542], [0.936, 2.945, 19.382], [10.147, 3.637, 18.196], [0.457, 9.409, 12.942], [7.149, 4.902, 16.324], [0.363, 8.654, 20.029], [6.781, 4.325, 14.767], [8.923, 0.461, 13.553], [1.601, 3.674, 15.123], [5.325, 5.567, 21.183], [8.77, 2.148, 18.819], [3.962, 0.23, 17.757], [1.866, 8.474, 21.984]]}, "structure_after_r2SCAN": {"cell_angstrom": [10.5, 10.5, 31.0], "elements": "Si O O O O Si O Si O O O O O O O O Si O O O O Si Si O Si Si Si Si O O O O O O O O O Si O O O Si Si O O O Si O Si Si Si Si O O Si O O O O O O O Si Si O O Si Si O Si O O O O O O O Hf O O O O O O Hf Hf Hf Hf Hf Hf Hf O O Hf Hf Hf Hf Hf Hf Hf Hf Hf Hf O O O O O Hf O O O Hf O O Hf O O O O O O O O O O O O O Hf O O Hf O O O O O Hf O O O O O O O O W O O O O O W O O W O O O W O W W O W O W O O O O O O O O", "tags": "00000110011001011111111110001000100000011011111001110100100101001111111022111212111212111222212111111221221221112122111222122212221122221112211211111111111111111111111111111111", "positions_angstrom": [[9.438, 1.567, 7.482], [3.667, 6.087, 7.642], [10.252, 8.343, 5.862], [7.912, 2.169, 7.635], [0.241, 3.894, 8.763], [0.464, 8.063, 11.93], [3.164, 2.629, 12.632], [0.986, 3.529, 7.39], [6.335, 0.138, 7.397], [6.323, 4.813, 11.449], [3.848, 9.044, 12.484], [3.45, 8.221, 9.165], [4.907, 9.695, 5.505], [1.854, 2.361, 10.272], [9.073, 8.654, 8.361], [3.909, 4.317, 19.053], [10.071, 5.475, 12.605], [7.772, 10.474, 10.668], [0.219, 5.048, 11.149], [1.917, 7.406, 11.762], [9.842, 7.084, 12.562], [4.917, 5.277, 10.835], [7.097, 9.049, 11.174], [4.077, 3.835, 10.566], [9.898, 4.823, 9.757], [6.342, 1.71, 7.752], [2.511, 9.424, 8.575], [1.383, 8.343, 6.065], [3.764, 0.859, 10.852], [2.467, 2.821, 7.512], [5.47, 8.047, 7.445], [5.261, 2.635, 6.936], [7.481, 2.458, 11.716], [9.355, 0.16, 6.702], [1.267, 4.969, 6.716], [10.402, 2.577, 6.626], [9.43, 6.233, 9.102], [3.481, 10.419, 5.917], [10.253, 1.352, 8.876], [1.722, 10.288, 9.66], [5.221, 6.21, 9.529], [2.72, 5.62, 6.395], [4.626, 10.137, 11.546], [8.502, 4.09, 10.092], [6.138, 1.744, 9.443], [4.23, 6.3, 11.88], [3.294, 2.451, 10.99], [7.583, 8.795, 6.116], [6.082, 9.27, 6.581], [6.803, 1.268, 10.885], [3.309, 7.439, 12.587], [9.194, 7.729, 9.625], [2.229, 6.995, 5.631], [10.52, 0.928, 11.395], [9.071, 9.065, 6.773], [2.196, 9.582, 5.346], [0.494, 5.262, 13.88], [1.453, 8.596, 7.671], [3.56, 4.339, 5.729], [7.816, 7.8, 10.466], [3.37, 10.364, 7.557], [10.41, 8.38, 10.455], [4.518, 7.212, 8.454], [3.714, 2.834, 6.415], [7.085, 8.915, 12.778], [8.663, 4.677, 12.658], [10.525, 0.344, 12.893], [7.722, 4.037, 11.508], [5.596, 0.083, 15.302], [0.836, 1.098, 10.03], [5.553, 9.19, 10.589], [3.457, 1.497, 5.486], [0.604, 9.284, 23.503], [4.108, 1.51, 23.712], [1.077, 7.447, 16.065], [1.851, 0.326, 20.751], [0.794, 4.583, 17.046], [7.607, 0.038, 25.092], [9.328, 0.1, 21.291], [7.603, 9.283, 23.505], [8.111, 1.177, 15.824], [7.888, 8.292, 19.723], [2.31, 2.866, 21.861], [5.855, 6.444, 25.523], [7.421, 3.917, 21.381], [4.106, 0.036, 25.091], [0.808, 8.311, 17.801], [7.743, 9.408, 21.428], [7.424, 10.129, 14.328], [2.355, 7.875, 23.988], [9.356, 2.628, 24.008], [9.354, 4.002, 25.477], [2.357, 1.188, 25.527], [9.487, 6.822, 20.128], [5.856, 7.874, 23.988], [0.509, 9.615, 21.473], [2.461, 1.024, 19.072], [1.79, 5.866, 15.252], [6.083, 6.873, 20.198], [4.143, 3.623, 21.274], [7.839, 7.989, 17.485], [7.605, 5.294, 25.102], [4.105, 5.295, 25.102], [9.334, 8.023, 21.871], [9.355, 6.443, 25.523], [5.854, 9.249, 25.455], [9.552, 7.09, 18.108], [2.353, 4.002, 25.476], [5.856, 2.626, 24.008], [7.173, 0.328, 18.136], [6.901, 2.717, 19.646], [4.27, 1.865, 19.881], [0.605, 5.294, 25.101], [6.185, 8.029, 21.797], [4.103, 4.034, 23.522], [0.606, 0.038, 25.091], [6.307, 0.209, 20.638], [8.791, 3.776, 16.925], [2.797, 5.245, 21.149], [0.604, 4.036, 23.521], [5.855, 4.002, 25.476], [7.606, 4.036, 23.522], [3.386, 5.073, 16.397], [0.606, 1.512, 23.712], [9.358, 9.247, 25.456], [2.354, 6.444, 25.521], [4.055, 7.32, 20.144], [4.106, 6.758, 23.706], [0.604, 6.757, 23.704], [9.356, 7.873, 23.988], [7.874, 5.74, 20.645], [9.341, 3.187, 21.779], [2.357, 2.626, 24.008], [9.356, 1.186, 25.53], [7.605, 6.757, 23.705], [7.607, 1.512, 23.713], [9.85, 4.548, 19.388], [5.51, 2.271, 17.312], [0.657, 3.91, 21.308], [5.858, 1.187, 25.53], [2.356, 9.249, 25.456], [1.949, 6.772, 18.67], [10.629, 1.764, 16.868], [4.101, 9.283, 23.503], [6.228, 7.185, 18.209], [9.569, 9.654, 17.56], [0.523, 5.903, 21.075], [2.599, 2.171, 14.311], [7.719, 8.919, 15.73], [5.856, 2.755, 21.961], [3.024, 6.922, 14.085], [7.883, 6.367, 16.06], [3.057, 2.368, 17.387], [6.012, 1.246, 19.23], [5.784, 0.691, 12.128], [5.92, 4.673, 17.242], [4.185, 3.861, 17.408], [2.885, 0.574, 15.445], [1.094, 1.259, 13.73], [1.795, 10.02, 18.023], [9.061, 0.883, 17.283], [4.298, 2.531, 15.137], [4.46, 0.932, 16.343], [2.359, 6.868, 20.452], [1.174, 2.749, 19.329], [10.422, 3.466, 18.068], [0.646, 9.36, 12.857], [7.41, 4.673, 16.181], [0.542, 8.309, 19.918], [7.005, 4.031, 14.658], [9.09, 0.344, 13.546], [1.86, 3.553, 14.966], [5.586, 5.042, 20.98], [9.082, 1.999, 18.721], [4.419, 0.131, 18.005], [2.125, 8.054, 21.843]]}, "run_times": ["melt and quench of 2 cells with the learned potential PET-MAD, 64 runs (176 atoms): 2,266 to 5,828 s each on 4 vCPUs (AMD EPYC, Intel Xeon).", "r²SCAN relaxation, 126 runs (176 atoms): 113 to 816 s each on 16 vCPUs (AMD EPYC, Intel Xeon).", "HSE06 single point, 4 runs (176 atoms): 574 to 992 s each on 16 vCPUs (AMD EPYC, Intel Xeon).", "r²SCAN relaxation (176 atoms): 554 s on 16 vCPUs (AMD EPYC)."]}